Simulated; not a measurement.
{"formula": "Ba2Np2O7", "space_group": "Imma", "property": "band gap", "method": {"name": "HSE06, without phonons or spin–orbit coupling", "program": "dft", "known_error": "We have no test on such magnets, and in our tests on four magnetic dioxides of actinides HSE06 missed the measured gap by 0.3 eV on average."}, "notes": ["HSE06 with spin–orbit coupling isn't set up here for magnets.", "Spin–orbit coupling, which is left out, splits a partly filled f shell, and may change this gap markedly.", "The remaining notes are on the crystal's structure and ground state.", "A partly filled 5f shell has several states in r²SCAN, and a calculation can end in one that is up to 0.1 eV per atom above the lowest, with another gap and another ranking of the magnetic orders.", "The ground state's moments on neptunium are the spins alone, without the orbital moments that spin–orbit coupling brings. The real moments on neptunium, and their order, may be quite different, or they may vanish.", "r²SCAN puts the filled 5f levels of neptunium too high and the empty ones too low, so the real gap may be much wider than r²SCAN's, as it was by 1.5 to 2 eV in our tests of three dioxides.", "The ground state's two gaps alone don't show whether spin–orbit coupling has inverted the bands.", "r²SCAN can choose the wrong magnetic order, or give one to a crystal that really has none."], "caution": "The crystal's structure or ground state is in some doubt; see the notes after the results.", "structure": {"cell": {"a": 8.18, "b": 11.275, "c": 8.141}, "sites": [["Ba", "4a", 0, 0, 0], ["Ba", "4c", 0.25, 0.25, 0.25], ["Np", "4b", 0, 0, 0.5], ["Np", "4d", 0.25, 0.25, 0.75], ["O", "4e", 0, 0.25, 0.8414], ["O", "8h", 0, 0.0923, 0.288], ["O", "16j", 0.2067, 0.1204, 0.5642]], "relaxed_in": "r²SCAN", "starting_structure": "a guess, made by putting other elements into another crystal's structure, and relaxing or resizing it with learned potentials"}, "values": {"band_gap_eV": 2.52, "gap_type": "direct", "valence_top_at": "Γ", "conduction_bottom_at": "Γ", "least_direct_gap_eV": 2.52, "band_gap_with_spin_orbit_eV": null}, "ground_state": {"method": "r²SCAN", "program": "dft", "energy_above_hull_meV_per_atom": 12, "band_gap_eV": 0.67, "band_gap_with_spin_orbit_eV": 0.46, "magnetic_order": "ferromagnetic"}, "notes_on_the_results": {"notes": ["Both edges belong to the majority spin.", "The remaining notes are on the crystal's structure and ground state.", "The gap depends on the magnetic order: on the k-points of the final runs in r²SCAN, an order with opposed spins at +5.7 meV per Np has a gap about 0.3 eV wider than the given order's.", "A run with spin–orbit coupling can settle in several states, so it was started both afresh and from the saved density of a run without the coupling. The two ended 2 meV per Np atom apart, which is too close to rank. The values with the coupling are those of the start from the density, and the fresh start had a gap of 0.62 eV. These starts can't rule out a still lower state. Each run that read the density was on the DFT code, and its time includes a repeat of the run that saved it."]}, "run_times": {"this_property": ["HSE06 single point with band energies (22 atoms, 3×3×3 k-mesh, bands at 6 k-points, spin-polarised): 13 min on 16 vCPUs (Intel Xeon).", "PBEsol+U single point, 2 runs (22 atoms, 2×2×2 k-mesh, spin-polarised): 25 to 56 s each on 4 vCPUs (Intel Xeon).", "PBEsol+U search for the lowest filling of the orbitals (22 atoms, 2×2×2 k-mesh, spin-polarised, light settings): 6.4 min on 4 vCPUs (Intel Xeon).", "HSE06 single point with band energies, with its SCF unconverged, 2 runs (22 atoms, 3×3×3 k-mesh, bands at 6 k-points, spin-polarised): 5.4 to 7.0 min each on 16 vCPUs (Intel Xeon).", "Together these used 7.3 vCPU-hours."]}}